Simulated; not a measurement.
{"formula": "Sr2In3Sn", "space_group": "Cm", "property": "electric field gradients and quadrupole couplings", "method": {"name": "r²SCAN", "program": "dft", "known_error": "In our tests on 74 crystals, 83 quadrupole couplings of various elements lay typically 10% from the measured ones, and within 25% four times in five, though small ones can be far off."}, "notes": ["The gradients are for atoms at rest. Vzz is the tensor's principal value of largest size. A coupling is the size of eQVzz/h, for the isotope's tabulated quadrupole moment Q (Stone, IAEA, INDC(NDS)-0833, 2021). A site's number counts its element's sites in the structure's order.", "Spin–orbit coupling is left out, which can move the gradients at and beside In and Sn. In our tests it moved some heavy elements' by next to nothing, and Bi's in Bi₂Se₃ by over half."], "caution": "Some of these results are doubtful; see the notes after them.", "structure": {"cell": {"a": 12.045, "b": 4.913, "c": 7.945, "beta": 129.41}, "sites": [["Sr", "2a", 0, 0, 0], ["Sr", "2a", 0.116, 0, 0.6205], ["In", "2a", 0.3919, 0, 0.5962], ["In", "2a", 0.4043, 0, 0.2301], ["In", "2a", 0.7187, 0, 0.3981], ["Sn", "2a", 0.7163, 0, 0.0118]], "relaxed_in": "r²SCAN", "starting_structure": "a calculated one from the Alexandria database"}, "values": {"sites": {"Sr1": {"Vzz_1e21_V_per_m2": -1.01, "asymmetry": 0.8, "isotope": "87Sr", "quadrupole_coupling_size_MHz": 7.46, "highest_NQR_line_MHz": 1.18}, "Sr2": {"Vzz_1e21_V_per_m2": -1.0, "asymmetry": 0.77, "isotope": "87Sr", "quadrupole_coupling_size_MHz": 7.41, "highest_NQR_line_MHz": 1.17}, "In1": {"Vzz_1e21_V_per_m2": 7.35, "asymmetry": 0.02, "Vzz_axis": "towards a neighbouring Sn", "isotope": "115In", "quadrupole_coupling_size_MHz": 137, "highest_NQR_line_MHz": 22.9}, "In2": {"Vzz_1e21_V_per_m2": -5.43, "asymmetry": 0.52, "Vzz_axis": "towards a neighbouring In", "isotope": "115In", "quadrupole_coupling_size_MHz": 101, "highest_NQR_line_MHz": 16.5}, "In3": {"Vzz_1e21_V_per_m2": 7.46, "asymmetry": 0.77, "Vzz_axis": "at 78° to its shortest bond (to In)", "isotope": "115In", "quadrupole_coupling_size_MHz": 139, "highest_NQR_line_MHz": 22.1}, "Sn": {"Vzz_1e21_V_per_m2": 8.02, "asymmetry": 0.69}}}, "ground_state": {"method": "r²SCAN", "program": "dft", "energy_above_hull_meV_per_atom": 51, "magnetic_order": "none"}, "notes_on_the_results": {"notes": ["By Löwdin's projections, In1's p orbital along the axis of Vzz holds 0.67 electrons, and the two across it 0.78 each on average; In2's p orbital along the axis of Vzz holds 0.73 electrons, and the two across it 0.66 each on average; In3's p orbital along the axis of Vzz holds 0.62 electrons, and the two across it 0.73 each on average. These counts move charge from anions to cations, so they compare only between sites with like neighbours, and to about 0.03 electron. In our tests an imbalance of under 0.2 electron followed the gradient poorly.", "At Sr1, Sr2 and Sn, a coarser mesh of k-points may change the gradient by up to a quarter, or by 0.04 × 10²¹ V/m² where it is small.", "Where the asymmetry is near 1, Vzz's sign and axis say little."]}, "run_times": {"this_property": ["r²SCAN single point with electric field gradients, 2 runs (6 atoms): 21 s (1,080 k-points) and 37 s (2,304 k-points) on 16 vCPUs (AMD EPYC).", "r²SCAN single point (6 atoms, 480 k-points): 39 s on 4 vCPUs (AMD EPYC).", "Together these used 18 vCPU-minutes."]}}